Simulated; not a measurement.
{"formula": "Np2CmO6", "space_group": "C2", "property": "Mössbauer parameters", "of": {"nucleus": "237Np"}, "method": {"name": "r²SCAN", "program": "dft", "known_error": "In our tests its isomer shifts missed 6 measured ones by 6 mm/s on average, of a range of 92."}, "notes": ["The parameters are for atoms at rest. They are calculated with harder PAW data than usual. Velocities are for the γ ray of 59.54 keV. They are calculated without the U, on the structure and in the magnetic order that r²SCAN+U gave. The coupling is eQVzz, for the ground level's tabulated quadrupole moment Q of +3886 mb (Stone, IAEA, INDC(NDS)-0833, 2021). A site's number counts its element's sites in the structure's order.", "The isomer shift is against NpAl₂, from the density at the nucleus by a straight line that is fitted to the measured shifts of 6 sites. So few sites, of which only one is in a metal, make the known error itself unsure. The one of Np(VI) was missed by 16 mm/s when it was left out of the fit. We haven't compared this nucleus's calculated couplings with measured ones.", "Spin–orbit coupling is left out, which can move the gradients at and beside Np and Cm. In our tests it moved some heavy elements' by next to nothing, and Bi's in Bi₂Se₃ by over half.", "The gradients are those of the magnetic state, whose order, uneven filling of the orbitals or slight distortion can give a site a gradient or an asymmetry that the structure's symmetry forbids.", "The remaining notes are on the crystal's structure and ground state.", "Nearly all the compounds of Cm from which the hull is built are copies of like elements' compounds, so a missing competing phase is likelier than usual.", "The ground state's moments on neptunium are the spins alone, without the orbital moments that spin–orbit coupling brings. The real moments on neptunium, and their order, may be quite different, or they may vanish.", "The ground state's two gaps alone don't show whether spin–orbit coupling has inverted the bands.", "With spin–orbit coupling a gap in r²SCAN+U is usually too narrow, unless the bands are inverted, so it needn't be nearer the real one than the gap without.", "r²SCAN+U can choose the wrong magnetic order, or give one to a crystal that really has none.", "With a U, an order of the f orbitals can distort a crystal far more than it really does."], "caution": "The crystal's structure or ground state is in some doubt; see the notes after the results.", "values": {"sites": {"Np1": {"isomer_shift_mm_per_s": -7, "quadrupole_coupling_mm_per_s": null}, "Np2": {"isomer_shift_mm_per_s": -26, "quadrupole_coupling_mm_per_s": null}}, "mean_isomer_shift_mm_per_s": -17}, "structure": {"cell": {"a": 19.46, "b": 3.926, "c": 6.758, "beta": 110.25}, "sites": [["Np", "4c", 0.0824, 0, 0.4185], ["Np", "4c", 0.0832, 0.4978, 0.9115], ["Cm", "4c", 0.2499, 0, 0.2586], ["O", "4c", 0.033, 0.5035, 0.2021], ["O", "4c", 0.0452, 0.9941, 0.7115], ["O", "4c", 0.1141, 0.0149, 0.117], ["O", "4c", 0.116, 0.4913, 0.6129], ["O", "4c", 0.1961, 0.5085, 0.0246], ["O", "4c", 0.2048, 0.9955, 0.5441]], "relaxed_in": "r²SCAN+U (U = 1 eV on Np)", "starting_structure": "a guess, made by putting other elements into another crystal's structure, with its cell estimated from like compounds, by learned potentials and a fit to DFT's volumes"}, "ground_state": {"method": "r²SCAN+U", "program": "dft", "energy_above_hull_meV_per_atom": 17, "magnetic_order": "ferromagnetic"}, "notes_on_the_results": {"notes": ["At Np1 the calculation gives a quadrupole coupling eQVzz of +14.91 mm/s, from Vzz = +7.62 at 82° to its shortest bond (to O) and η = 0.68, with Vzz in 10²¹ V/m².", "At Np2 the calculation gives a quadrupole coupling eQVzz of +34.05 mm/s, from Vzz = +17.4 at 82° to its shortest bond (to O) and η = 0.27, with Vzz in 10²¹ V/m².", "No quadrupole coupling is given as a value, since the f shell may be partly filled, and this calculation can't be relied on for which of its orbitals are filled.", "No hyperfine field is given, since at Np it usually comes mostly from the 5f electrons' orbital moment, which needs spin–orbit coupling.", "The remaining notes are on the crystal's structure and ground state.", "The crystal's relaxation began in space group P-3m1 with 9 atoms in the primitive cell, and didn't keep that symmetry.", "The electrons with a U may settle in several states, and the search for others didn't end, so a lower one may have been missed."]}, "run_times": {"this_property": ["r²SCAN single point, 2 runs (36 atoms, spin-polarised): 3.0 min (24 k-points) and 10 min (90 k-points) on 16 vCPUs (Intel Xeon).", "r²SCAN single point with electric field gradients (36 atoms, 90 k-points, spin-polarised, 800 eV cutoff): 25 min on 16 vCPUs (Intel Xeon).", "Together these used 10 vCPU-hours."]}}